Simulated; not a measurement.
{"formula": "Cs3CeY2S6", "space_group": "C2/m", "property": "magnetic ordering temperature, exchange couplings and magnons", "method": {"name": "r²SCAN+rVV10 fit to collinear orders' energies, with a classical Monte Carlo", "program": "The DFT code and UppASD 6.0.2", "known_error": "Our tests had too few crystals with such spins to give its error."}, "notes": ["These values belong to the calculated collinear order, which may well not be the real one, and another order would have others.", "The couplings are from the energies of collinear orders, with the relaxed crystal held. 10 runs were made, in cells of up to 24 atoms. The k-meshes have 30 to 32 points.", "The Curie–Weiss temperature is much rougher than an ordering temperature, and can have the wrong sign where couplings compete.", "With the same couplings, quantum spins S would have mean-field and Curie–Weiss temperatures (S + 1)/S times as large as these classical ones.", "The remaining notes are on the crystal's structure and ground state.", "r²SCAN leaves the 4f electron of trivalent Ce at the Fermi level, which can make an insulator a metal. A partly filled 4f shell has several states in r²SCAN, and a calculation can end in one that is up to 0.1 eV per atom above the lowest.", "Beside the open 4f shell of trivalent Ce, Eu or Yb, the gap in r²SCAN+rVV10 usually opens at the 4f levels, and was 4 to 8 times too narrow in our tests on five oxides.", "r²SCAN+rVV10 can choose the wrong magnetic order, or give one to a crystal that really has none."], "caution": "Some of these results are doubtful; see the notes after them.", "values": {"curie_temperature_K": null}, "structure": {"cell": {"a": 7.149, "b": 12.382, "c": 8.37, "beta": 106.55}, "sites": [["Cs", "2a", 0, 0, 0], ["Cs", "4g", 0, 0.3353, 0], ["Ce", "2d", 0, 0.5, 0.5], ["Y", "4h", 0, 0.1668, 0.5], ["S", "4i", 0.2184, 0, 0.684], ["S", "8j", 0.2332, 0.3285, 0.6848]], "relaxed_in": "r²SCAN+rVV10", "starting_structure": "a calculated one from the Alexandria database"}, "ground_state": {"method": "r²SCAN+rVV10", "program": "dft", "energy_above_hull_meV_per_atom": 6, "magnetic_order": "ferromagnetic", "kind_of_order_is_decided_in_this_method": false}, "notes_on_the_results": {"notes": ["Those differ slightly, which adds to the error of any difference between the runs, and can by itself fail a check.", "Because of the f moments of Ce, none of the figures below is given as a value.", "They are fitted to E = −Σ J e·e over pairs of unit vectors, so a positive J favours parallel spins. There are 4 couplings, out to 9.3 Å, which take in those of longer bonds. The fit misses the energies by 0.00 meV per spin, where those energies span 0.57 meV per spin. The spins are Ce 1.0 μB, by the orders' net moments. Spin–orbit coupling is left out, and the functional describes the f moments of Ce badly, so what follows may be far from the truth. One of the orders lies 0.28 meV per spin below the calculated order.", "The chief couplings in meV, each with the first atom's number of such neighbours: Ce–Ce +0.14 (2 at 7.15 Å), +0.07 (4 at 7.15 Å), −0.07 (2 at 8.37 Å), −0.07 (2 at 9.33 Å).", "All of one atom's couplings add up to: Ce +0.30 meV.", "Cooled in UppASD, the model ends in another collinear order, 0.28 meV per spin below this order. That gain is 64.5% of the cooled state's energy. In that state the Ce–Ce pairs at 8.37 Å that are parallel in this order have a mean cosine of −1.00, and the Ce–Ce pairs at 9.33 Å that are parallel in this order have a mean cosine of −1.00.", "In a classical Monte Carlo (UppASD) the cooled state orders at 2.5 K, against 3.3 K in mean field. That state isn't the collinear order that was calculated. The Curie–Weiss temperature is +1.2 K for these classical spins.", "The remaining notes are on the crystal's structure and ground state.", "The magnetic order is undecided, since the lowest states are too close to rank with confidence. The spins lie 7.1 Å or more apart and hardly couple, so they would be paramagnetic at all but the lowest temperatures."]}, "run_times": {"this_property": ["r²SCAN+rVV10 single point, 4 runs (24 atoms, spin-polarised): from 43 s to 93 s (both of those: 32 k-points) on 16 vCPUs (Intel Xeon), summing to 4.5 min.", "r²SCAN+rVV10 single point, 6 runs (24 atoms, spin-polarised): from 24 s to 46 s (both of those: 32 k-points) on 16 vCPUs, summing to 3.7 min.", "UppASD, classical Heisenberg Monte Carlo temperature scan with the model's ground state (1 spin and 5 couplings per cell, supercells of some thousands of spins): 20 s on 16 vCPUs (AMD EPYC).", "Together these used 2.3 vCPU-hours."]}}